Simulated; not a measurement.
{"formula": "CaB2C6", "space_group": "Fmm2", "property": "Bader charges", "method": {"name": "r²SCAN, with Bader's analysis of the density", "program": "our DFT code", "known_error": "In our tests on over 100 crystals, our DFT code's and VASP's mean charges of an element differed by 0.01 e in the median, and by about 0.3 e at most, in perchlorates, where our DFT code's match a calculation with all the electrons."}, "notes": ["Sites are numbered by element in the order of the structure's list, and are given only where an element's atoms differ by 0.05 e or more.", "A Bader charge is not an oxidation state: in a salt it's usually smaller, and in an alloy it also counts how the atoms share the space.", "Our own script averages the atoms' charges, and gives any maximum of the density on a bond between two like atoms of a non-metal or metalloid to those atoms."], "structure": {"cell": {"a": 5.145, "b": 8.849, "c": 9.01}, "sites": [["Ca", "4a", 0, 0, 0], ["B", "8c", 0, 0.2422, 0.336], ["C", "8b", 0.25, 0.25, 0.0841], ["C", "8b", 0.25, 0.25, 0.4234], ["C", "8c", 0, 0.2483, 0.1648]], "relaxed_in": "r²SCAN", "starting_structure": "a calculated one from the Materials Project"}, "values": {"mean_charges_e": {"Ca": 1.54, "B": 1.99, "C": -0.92}, "charges_of_unlike_sites_e": {"C1": -0.23, "C2": -1.68, "C3": -0.85}, "mean_basin_volumes_Å3": {"Ca": 14.5, "B": 3.3, "C": 13.6}}, "ground_state": {"method": "r²SCAN", "program": "our DFT code", "energy_above_hull_meV_per_atom": 42, "magnetic_order": "none"}, "notes_on_the_results": {"notes": ["The remaining notes are on the crystal's structure and ground state.", "At its size, the gap in r²SCAN is typically 20 to 40% too narrow, by our tests, and can be under half the real one."]}, "run_times": {"this_property": ["Our DFT code, r²SCAN single point with Bader charges (9 atoms, 360 k-points): 23 s on 4 vCPUs (AMD EPYC)."]}}